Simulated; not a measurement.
{"formula": "La12Co6Pd", "space_group": "Im-3", "property": "magnetic moments under pressure", "method": {"name": "r²SCAN, from cells of slightly less and more volume with the shape and atoms relaxed, at 0 K", "program": "dft", "known_error": "In our tests of r²SCAN on three strongly magnetic metals, the net moment's fall with pressure was within 12% of the measured one in two of them, but three times too small in YFe₂, and in 29 crystals whose d ln m/d ln V was 1 or more, another meta-GGA found no magnetic order in half, and typically differed by a factor of two in the rest."}, "notes": ["The remaining notes are on the crystal's structure and ground state.", "r²SCAN puts the magnetic metals Cr, Fe and Co too low in energy beside many of their compounds, so one that has been made can seem unstable, most of all where that element is among its competing phases.", "r²SCAN can give a metal moments that are too large, or that the real one lacks, and can choose the wrong order."], "caution": "Some of these results are doubtful; see the notes after them.", "values": {"log_moment_slope_with_log_volume": 2.78, "hydrostatic_bulk_modulus_GPa": 37.5}, "structure": {"cell": {"a": 10.086}, "sites": [["La", "24g", 0, 0.1909, 0.3061], ["Co", "12e", 0.1125, 0, 0.5], ["Pd", "2a", 0, 0, 0]], "relaxed_in": "r²SCAN", "starting_structure": "a calculated one from the Alexandria database"}, "ground_state": {"method": "r²SCAN", "program": "dft", "energy_above_hull_meV_per_atom": 100, "magnetic_order": "ferrimagnetic", "kind_of_order_is_decided_in_this_method": false}, "notes_on_the_results": {"notes": ["With 2% less and more volume (steps of 0.02 in ln V), and the shape and atoms relaxed, in the same magnetic order, the pressure changes by +0.78 and −0.72 GPa, which is a bulk modulus of 37.5 GPa.", "The integral of the spin density's size, which is 0.47 μB per atom, changes by −5.54% when squeezed and by +5.59% when stretched, so d ln m/d ln V is 2.78. The net moment changes by −0.002 and −0.009 μB per formula unit.", "Its elastic constants didn't settle whether the structure is mechanically stable, and these results are for it with its symmetry kept.", "The remaining notes are on the crystal's structure and ground state.", "The magnetic order is undecided, since the lowest states are too close to rank with confidence.", "A non-collinear magnetic order, of which none was calculated, is likely to be lower.", "In its magnetic order, a distortion strains the crystal by up to 0.3% and shifts atoms by up to 0.02 Å, which is averaged out in the structure that is given."]}, "run_times": {"this_property": ["r²SCAN relaxation in a fixed cell, 6 runs (19 atoms, 192 k-points, spin-polarised): from 2.6 min to 5.6 min (both of those: 4 steps) on 16 vCPUs (Intel Xeon), summing to 21 min."]}}